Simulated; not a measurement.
{"formula": "Cu2GeSeS2", "space_group": "Imm2", "property": "electric field gradients and quadrupole couplings", "method": {"name": "r²SCAN", "program": "dft", "known_error": "In our tests on 74 crystals, 83 quadrupole couplings of various elements lay typically 10% from the measured ones, and within 25% four times in five, though small ones can be far off."}, "notes": ["The gradients are for atoms at rest. Vzz is the tensor's principal value of largest size. A coupling is the size of eQVzz/h, for the isotope's tabulated quadrupole moment Q (Stone, IAEA, INDC(NDS)-0833, 2021).", "The remaining notes are on the crystal's structure and ground state.", "r²SCAN puts Cu's and Ag's filled d levels too high, so such a compound's gap is typically 0.6 to 1.1 eV too narrow, and can close."], "caution": "Some of these results are doubtful; see the notes after them.", "structure": {"cell": {"a": 3.83, "b": 11.264, "c": 5.378}, "sites": [["Cu", "4d", 0, 0.323, 0], ["Ge", "2a", 0, 0, 0.057], ["Se", "2b", 0, 0.5, 0.2689], ["S", "4d", 0, 0.1684, 0.2734]], "relaxed_in": "r²SCAN", "starting_structure": "a calculated one, made by putting other elements into a structure from the Materials Project or the Crystallography Open Database and relaxing it with the learned potential PET-OMat"}, "values": {"sites": {"Cu": {"Vzz_1e21_V_per_m2": 3.22, "asymmetry": 0.16, "Vzz_axis": "at 81° to its shortest bond (to S)", "isotope": "63Cu", "quadrupole_coupling_size_MHz": 17.1, "highest_NQR_line_MHz": 8.6}, "Ge": {"Vzz_1e21_V_per_m2": -6.84, "asymmetry": 0.55, "isotope": "73Ge", "quadrupole_coupling_size_MHz": 32.4, "highest_NQR_line_MHz": 5.27}, "Se": {"Vzz_1e21_V_per_m2": -30.6, "asymmetry": 0.51}, "S": {"Vzz_1e21_V_per_m2": 13.4, "asymmetry": 0.02, "isotope": "33S", "quadrupole_coupling_size_MHz": 22.4, "highest_NQR_line_MHz": 11.2}}}, "ground_state": {"method": "r²SCAN", "program": "dft", "energy_above_hull_meV_per_atom": 2, "magnetic_order": "none"}, "notes_on_the_results": {"notes": ["By Löwdin's projections, Cu's d orbitals hold 9.79 electrons, and dxy + dx²−y² − (dxz + dyz)/2 − dz² is −0.01, with z along the axis of Vzz. These counts move charge from anions to cations, so they compare only between sites with like neighbours, and to about 0.03 electron. A positive imbalance makes Vzz more positive, but uneven p orbitals, which aren't counted, often outweigh it.", "At Ge, Se and S, a coarser mesh of k-points may change the gradient by up to a quarter, or by 0.04 × 10²¹ V/m² where it is small."]}, "run_times": {"this_property": ["r²SCAN single point with electric field gradients (6 atoms, 3,645 k-points): 26 s on 16 vCPUs (AMD EPYC).", "r²SCAN single point with electric field gradients (6 atoms, 1,536 k-points): 43 s on 4 vCPUs (AMD EPYC).", "r²SCAN single point (6 atoms, 960 k-points): 38 s on 4 vCPUs (AMD EPYC).", "Together these used 12 vCPU-minutes."]}}